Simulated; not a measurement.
{"formula": "Y2Au4InAl3", "space_group": "P-4m2", "property": "Mössbauer parameters", "of": {"nucleus": "197Au"}, "method": {"name": "r²SCAN", "program": "dft", "known_error": "Those of linear gold(I) were 11 to 38% too small, and those of square-planar gold(III) up to 1.9 mm/s off, most of all where the measured one is near zero."}, "notes": ["Spin–orbit coupling is left out, which can move the gradients at and beside Au and In. In our tests it moved some heavy elements' by next to nothing, and Bi's in Bi₂Se₃ by over half.", "The line was fitted to shifts from −1.47 to +2.45 mm/s, so one outside that range may be further off."], "caution": "Some of these results are doubtful; see the notes after them.", "values": {"sites": {"Au1": {"isomer_shift_mm_per_s": null, "quadrupole_splitting_mm_per_s": -0.97, "Vzz_1e21_V_per_m2": -9.15, "asymmetry": 0, "Vzz_axis": "along c"}, "Au2": {"isomer_shift_mm_per_s": null, "quadrupole_splitting_mm_per_s": -0.96, "Vzz_1e21_V_per_m2": -9.04, "asymmetry": 0, "Vzz_axis": "along c"}, "Au3": {"isomer_shift_mm_per_s": null, "quadrupole_splitting_mm_per_s": 0.19, "Vzz_1e21_V_per_m2": 1.81, "asymmetry": 0.24, "Vzz_axis": "along c (towards a neighbouring Al)"}}}, "structure": {"cell": {"a": 4.333, "c": 10.812}, "sites": [["Y", "2g", 0, 0.5, 0.2411], ["Au", "1a", 0, 0, 0], ["Au", "1b", 0.5, 0.5, 0], ["Au", "2g", 0, 0.5, 0.6491], ["In", "1c", 0.5, 0.5, 0.5], ["Al", "1d", 0, 0, 0.5], ["Al", "2g", 0, 0.5, 0.8745]], "relaxed_in": "r²SCAN", "starting_structure": "a calculated one from the Alexandria database"}, "ground_state": {"method": "r²SCAN", "program": "dft", "energy_above_hull_meV_per_atom": 34, "magnetic_order": "none"}, "notes_on_the_results": {"notes": ["The parameters are for atoms at rest. Velocities are for the γ ray of 77.3 keV. The splitting has the sign of eQVzz, for the ground level's tabulated quadrupole moment Q of +547 mb (Stone, IAEA, INDC(NDS)-0833, 2021). A site's number counts its element's sites in the structure's order.", "At Au1 the isomer shift comes out as +4.02 mm/s.", "At Au1, a coarser mesh of k-points changes the quadrupole splitting by 0.08 mm/s.", "At Au2 the isomer shift comes out as +4.04 mm/s.", "At Au2, a coarser mesh of k-points changes the quadrupole splitting by 0.08 mm/s.", "At Au3 the isomer shift comes out as +4.88 mm/s.", "By Löwdin's projections in the DFT code, Au1's d orbitals hold 9.60 electrons, and dxy + dx²−y² − (dxz + dyz)/2 − dz² is +0.01, with z along the axis of Vzz; Au2's d orbitals hold 9.60 electrons, and dxy + dx²−y² − (dxz + dyz)/2 − dz² is +0.02, with z along the axis of Vzz; Au3's d orbitals hold 9.57 electrons, and dxy + dx²−y² − (dxz + dyz)/2 − dz² is +0.02, with z along the axis of Vzz. These counts move charge from anions to cations, so they compare only between sites with like neighbours, and to about 0.03 electron. A positive imbalance makes Vzz more positive, but uneven p orbitals, which aren't counted, often outweigh it.", "The isomer shift is against a source in Pt, from the density at the nucleus by a straight line that is fitted to the measured shifts of 12 sites. It misses those by nearly a fifth of their range, so the shift isn't given as a value."]}, "run_times": {"this_property": ["r²SCAN single point with electric field gradients (10 atoms, 1,960 k-points): 54 s on 4 vCPUs (Intel Xeon).", "r²SCAN single point with electric field gradients on a coarser k-mesh as a check (10 atoms, 968 k-points): 83 s on 4 vCPUs (Intel Xeon).", "r²SCAN single point (10 atoms, 432 k-points): 31 s on 4 vCPUs (AMD EPYC).", "Together these used 11 vCPU-minutes."]}}